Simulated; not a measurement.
{"formula": "MnSb2O6", "space_group": "P-31m", "property": "shifts of the vibrations at Γ with pressure", "method": {"name": "harmonic modes at Γ, from force constants by displacements in r²SCAN+U, in cells with 2% less and more volume, with the shape and atoms relaxed, in the same magnetic order", "program": "The DFT code, with our own scripts for the modes and their slopes", "known_error": "We haven't tested a magnet's slopes against measurement, but in 14 insulators without moments, half of 62 measured slopes, all under 10 cm⁻¹ per GPa, were met within 0.4."}, "notes": ["A Grüneisen parameter is −d ln ν/d ln V, and a slope is that times the frequency over the bulk modulus, both at zero pressure and 0 K.", "In our tests, two codes' Grüneisen parameters differed by up to 0.15 for lines above 170 cm⁻¹, and mostly by up to 0.4 for those from 90 to 150, and none under 90 was compared. For a line near 90 cm⁻¹ that pressure softens fast, they were −5.9 and −4.4.", "Polar modes are taken at their transverse frequencies.", "The values leave out spin–orbit coupling.", "The remaining notes are on the crystal's structure and ground state.", "A real form can lie above another if it is made at high pressure or temperature. DFT can also misrank two forms, as r²SCAN puts rutile above anatase, and hcp Co above bcc.", "In our tests on oxides of divalent Mn or Ni, the gap in r²SCAN with a U was mostly too narrow, by up to 1.8 eV.", "r²SCAN+U can choose the wrong magnetic order, or give one to a crystal that really has none."], "caution": "The crystal's structure or ground state is in some doubt; see the notes after the results.", "values": {"highest_mode_slope_cm-1_per_GPa": 3.4, "highest_mode_gruneisen_parameter": 0.61, "least_gruneisen_parameter_of_modes_from_50_cm-1": -0.9, "modes": [{"frequency_cm-1": 127, "symmetry": "A2g", "allowed_in": "neither Raman nor infrared", "gruneisen_parameter": -0.9, "slope_cm-1_per_GPa": -1.0, "kinetic_energy_and_motion": "Sb 94%"}, {"frequency_cm-1": 159, "symmetry": "A2u", "allowed_in": "infrared", "gruneisen_parameter": 1.8, "slope_cm-1_per_GPa": 2.5, "kinetic_energy_and_motion": "Mn 79%, O 16%"}, {"frequency_cm-1": 163, "symmetry": "Eu", "allowed_in": "infrared", "gruneisen_parameter": 4.5, "slope_cm-1_per_GPa": 6.2, "kinetic_energy_and_motion": "Mn 86%"}, {"frequency_cm-1": 263, "symmetry": "Eg", "allowed_in": "Raman", "gruneisen_parameter": 0.88, "slope_cm-1_per_GPa": 2.0, "kinetic_energy_and_motion": "O 83%, Sb 17%"}, {"frequency_cm-1": 277, "symmetry": "A2u", "allowed_in": "infrared", "gruneisen_parameter": 0.99, "slope_cm-1_per_GPa": 2.3, "kinetic_energy_and_motion": "O 85%"}, {"frequency_cm-1": 316, "symmetry": "Eu", "allowed_in": "infrared", "gruneisen_parameter": 0.17, "slope_cm-1_per_GPa": 0.5, "kinetic_energy_and_motion": "O 87%"}, {"frequency_cm-1": 325, "symmetry": "Eg", "allowed_in": "Raman", "gruneisen_parameter": 0.6, "slope_cm-1_per_GPa": 1.7, "kinetic_energy_and_motion": "Sb 78%, O 22%"}, {"frequency_cm-1": 373, "symmetry": "A1g", "allowed_in": "Raman", "gruneisen_parameter": 0.9, "slope_cm-1_per_GPa": 2.9, "kinetic_energy_and_motion": "O 100%"}, {"frequency_cm-1": 523, "symmetry": "Eu", "allowed_in": "infrared", "gruneisen_parameter": 1.03, "slope_cm-1_per_GPa": 4.6, "kinetic_energy_and_motion": "O 86%; stretches Sb–O"}, {"frequency_cm-1": 524, "symmetry": "Eg", "allowed_in": "Raman", "gruneisen_parameter": 0.77, "slope_cm-1_per_GPa": 3.5, "kinetic_energy_and_motion": "O 100%; stretches Sb–O"}, {"frequency_cm-1": 554, "symmetry": "A2u", "allowed_in": "infrared", "gruneisen_parameter": 0.67, "slope_cm-1_per_GPa": 3.1, "kinetic_energy_and_motion": "O 75%, Sb 25%; stretches Sb–O"}, {"frequency_cm-1": 561, "symmetry": "Eu", "allowed_in": "infrared", "gruneisen_parameter": 0.81, "slope_cm-1_per_GPa": 3.9, "kinetic_energy_and_motion": "O 99%; stretches Sb–O"}, {"frequency_cm-1": 580, "symmetry": "A2g", "allowed_in": "neither Raman nor infrared", "gruneisen_parameter": 0.6, "slope_cm-1_per_GPa": 3.0, "kinetic_energy_and_motion": "O 94%; stretches Sb–O"}, {"frequency_cm-1": 644, "symmetry": "Eg", "allowed_in": "Raman", "gruneisen_parameter": 0.73, "slope_cm-1_per_GPa": 4.0, "kinetic_energy_and_motion": "O 95%; stretches Sb–O"}, {"frequency_cm-1": 649, "symmetry": "A1g", "allowed_in": "Raman", "gruneisen_parameter": 0.74, "slope_cm-1_per_GPa": 4.1, "kinetic_energy_and_motion": "O 100%; stretches Sb–O"}, {"frequency_cm-1": 657, "symmetry": "A1u", "allowed_in": "neither Raman nor infrared", "gruneisen_parameter": 0.61, "slope_cm-1_per_GPa": 3.4, "kinetic_energy_and_motion": "O 100%; stretches Sb–O"}], "bulk_modulus_GPa": 117, "percent_change_of_axes_for_1_percent_of_volume": {"a": 0.16, "c": 0.67}}, "structure": {"cell": {"a": 5.219, "c": 4.66}, "sites": [["Mn", "1a", 0, 0, 0], ["Sb", "2d", "1/3", "2/3", 0.5], ["O", "6k", 0.3576, 0, 0.2698]], "relaxed_in": "r²SCAN+U (U = 1.7 eV on Mn)", "starting_structure": "a measured one from the Crystallography Open Database"}, "ground_state": {"method": "r²SCAN+U", "program": "dft", "energy_above_hull_meV_per_atom": 27, "magnetic_order": "antiferromagnetic"}, "notes_on_the_results": {"notes": ["A separate calculation of its harmonic spectrum, by frozen waves, found no imaginary mode at its own wavevectors.", "The remaining notes are on the crystal's structure and ground state.", "The crystal lies 27 meV per atom above another structure of this formula, a measured one (COD 1530956) in space group P321.", "In rougher runs, whose k-points may differ, another magnetic order lies only 2.1 meV per Mn above the one that is given, and has a gap in r²SCAN+U that is about 0.3 eV narrower."]}, "run_times": {"this_property": ["r²SCAN+U relaxation in a fixed cell, 5 runs (18 atoms, 196 k-points, spin-polarised): from 8 s (3 steps) to 12 s (4 steps) on 16 vCPUs (AMD EPYC), summing to 47 s.", "r²SCAN+U finite-difference Γ-point phonons with their ground state, 3 runs (18 atoms, 75 k-points, spin-polarised): 72 s to 1.9 min each on 16 vCPUs (AMD EPYC), summing to 4.3 min.", "Together these used 81 vCPU-minutes."]}}